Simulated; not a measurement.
{"formula": "Mn2FeAuN", "space_group": "P4/mmm", "property": "magnetic moments under pressure", "method": {"name": "r²SCAN, from cells of slightly less and more volume with the shape and atoms relaxed, at 0 K", "program": "dft", "known_error": "In our tests of r²SCAN on three strongly magnetic metals, the net moment's fall with pressure was within 12% of the measured one in two of them, but three times too small in YFe₂, and in 29 crystals whose d ln m/d ln V was 1 or more, another meta-GGA found no magnetic order in half, and typically differed by a factor of two in the rest."}, "notes": ["r²SCAN can give V, Cr or Mn moments that are too large, or that the real metal lacks, and may then make it far too soft. In one test, on ten metals in which a third or more of the atoms were of those elements and had at least 1 μB, three bulk moduli were 24 to 43% below the measured ones, and the rest within 18%.", "The values leave out spin–orbit coupling.", "The remaining notes are on the crystal's structure and ground state.", "r²SCAN can give a metal moments that are too large, or that the real one lacks, and can choose the wrong order.", "r²SCAN's large moments on Mn made several metals' volumes over 5% too large in our tests.", "r²SCAN puts the magnetic metals Cr, Fe and Co too low in energy beside many of their compounds, so this crystal's energy above the hull may be too high."], "structure": {"cell": {"a": 4.058, "c": 3.793}, "sites": [["Mn", "2e", 0, 0.5, 0.5], ["Fe", "1a", 0, 0, 0], ["Au", "1c", 0.5, 0.5, 0], ["N", "1b", 0, 0, 0.5]], "relaxed_in": "r²SCAN", "starting_structure": "a calculated one from the Alexandria database"}, "values": {"log_moment_slope_with_log_volume": 0.54, "hydrostatic_bulk_modulus_GPa": 161}, "ground_state": {"method": "r²SCAN", "program": "dft", "energy_above_hull_meV_per_atom": 27, "magnetic_order": "ferromagnetic"}, "notes_on_the_results": {"notes": ["With 2% less and more volume (steps of 0.02 in ln V), and the shape and atoms relaxed, in the same magnetic order, the pressure changes by +3.34 and −3.09 GPa, which is a bulk modulus of 161 GPa. Each 1% of volume changes a by 0.38% and c by 0.23%.", "The integral of the spin density's size, which is 2.14 μB per atom, changes by −1.10% when squeezed and by +1.05% when stretched, so d ln m/d ln V is 0.54. The net moment changes by −0.081 and +0.078 μB per formula unit."]}, "run_times": {"this_property": ["r²SCAN relaxation in a fixed cell, 7 runs (5 atoms, 1,296 k-points, spin-polarised, 1 step): 8 to 12 s each on 16 vCPUs (AMD EPYC), summing to 70 s."]}}